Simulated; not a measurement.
{"formula": "Cs(NH3)NH2", "space_group": "Pnma", "property": "spin–orbit splittings at the band edges", "method": {"name": "r²SCAN with spin–orbit coupling", "program": "dft", "known_error": "In our tests on 11 semiconductors with no atom heavier than tellurium, r²SCAN's split-off energies were typically 5% under the measured ones (in Carrier and Wei, arXiv:cond-mat/0403409), while its gaps are usually too narrow, and its spin splittings have had only one test against measurement (Sakano et al., arXiv:1205.3005)."}, "notes": ["The bands, and so the gap, were made self-consistent with spin–orbit coupling, with no atom moved.", "The crystal has an inversion, which with time reversal keeps every level twofold, so no band's spins are split.", "Coordinates of k are in the reciprocal axes of the conventional cell.", "The remaining notes are on the crystal's structure and ground state.", "The gap in r²SCAN is typically 20 to 30% too narrow, by our tests."], "caution": "The crystal's structure or ground state is in some doubt; see the notes after the results.", "structure": {"cell": {"a": 7.167, "b": 5.336, "c": 9.915}, "sites": [["Cs", "4c", 0.2205, 0.25, 0.071], ["N", "4c", 0.1426, 0.25, 0.376], ["N", "4c", 0.4945, 0.25, 0.7398], ["H", "4c", 0.1252, 0.25, 0.4784], ["H", "4c", 0.1362, 0.25, 0.756], ["H", "4c", 0.2849, 0.25, 0.3667], ["H", "8d", 0.0488, 0.5933, 0.2928]], "relaxed_in": "r²SCAN", "starting_structure": "a calculated one from the Materials Project"}, "values": {"r²SCAN_gap_without_the_coupling_eV": 3.14, "r²SCAN_gap_with_the_coupling_eV": 3.14, "valence_top_at": "near k = (0.33, 0, 0)", "conduction_bottom_at": "Γ", "valence_spin_splitting_meV": 0, "valence_spin_splitting_coefficient_α_eV_Å": 0, "conduction_spin_splitting_meV": 0, "conduction_spin_splitting_coefficient_α_eV_Å": 0}, "ground_state": {"method": "r²SCAN", "program": "dft", "energy_above_hull_meV_per_atom": 0, "magnetic_order": "none"}, "notes_on_the_results": {"notes": ["Without the coupling, neither edge is a threefold level that lies clear of the other bands, so no split-off energy is given.", "The remaining notes are on the crystal's structure and ground state.", "Learned potentials relaxed some other structures of this formula and put them higher, and DFT didn't calculate them, so one may still be lower."]}, "run_times": {"this_property": ["r²SCAN+SOC single point with band energies (32 atoms, 36 k-points, with a search for the band edges over many further k-points): 10 s on 16 vCPUs (AMD EPYC)."]}}